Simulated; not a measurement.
{"formula": "Mg3Ag", "space_group": "P6_3/mmc", "property": "plasma frequency and Fermi velocity", "method": {"name": "r²SCAN", "program": "The DFT code and BoltzTraP2 26.3.1", "known_error": "In our tests on 28 metals, its plasma frequencies missed the measured ones by 13% in the median and were mostly too high, most of all in the magnets Fe and FeSn, at 1.7 and 2.6 times the measured."}, "notes": ["BoltzTraP2 interpolated the bands from 672 irreducible k-points. The sums over the Fermi surface are at 300 K, without spin–orbit coupling. The plasma frequency is Drude's, unscreened. All electrons are taken to have one mean free path λ, which isn't calculated. Correlations that make electrons heavier are left out."], "values": {"plasma_frequency_eV": 7.01, "rms_fermi_velocity_1e5_m_per_s": 11.2, "resistivity_times_mean_free_path_1e-16_ohm_m2": 11.7, "lowest_plasma_frequency_eV": 6.99, "highest_plasma_frequency_eV": 7.06, "resistivity_times_mean_free_path_along_best_axis_1e-16_ohm_m2": 11.5, "resistivity_times_mean_free_path_along_worst_axis_1e-16_ohm_m2": 11.7}, "structure": {"cell": {"a": 6.132, "c": 4.864}, "sites": [["Mg", "6h", 0.8287, 0.6574, 0.25], ["Ag", "2c", "1/3", "2/3", 0.25]], "relaxed_in": "r²SCAN", "starting_structure": "a calculated one from the Materials Project"}, "ground_state": {"method": "r²SCAN", "program": "dft", "energy_above_hull_meV_per_atom": 20, "magnetic_order": "none"}, "notes_on_the_results": {"notes": ["The plasma frequency is 6.99 eV in the ab plane and 7.06 along c, with a root mean square of 7.01. On their own k-mesh, these sums have 0.30 states per eV and atom at the Fermi level.", "The resistivity times λ is 11.7 × 10⁻¹⁶ Ω m² in the ab plane and 11.5 along c, with a harmonic mean of 11.7.", "The remaining notes are on the crystal's structure and ground state.", "Another structure of this formula, one built by analogy with a form of Mg₃Au, in space group P-3c1, lies 14 meV per atom below the crystal."]}, "run_times": {"this_property": ["r²SCAN single point with band energies, 7 runs (8 atoms, 392 k-points): from 10 s (bands at 270 k-points) to 42 s (bands at 672 k-points) on 4 vCPUs, summing to 2.4 min.", "BoltzTraP2, band interpolation and Boltzmann transport, 4 runs (8 atoms): from 15 s (6 bands, 128 irreducible k-points) to 22 s (6 bands, 60 irreducible k-points) on 4 vCPUs (Intel Xeon), summing to 69 s.", "Together these used 14 vCPU-minutes."]}}